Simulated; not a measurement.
{"reaction": "[MoO₂(OH)₂(H₂O)] + H₃PO₄ ⇌ [MoO₂(H₂PO₄)(OH)(H₂O)₂]", "what": "Exchange of hydroxide, oxide or water for H₃PO₄, to give Mo(VI) with 1 × phosphate, at a net charge of 0", "ligand": {"name": "phosphate", "as_a_neutral_molecule": "H₃PO₄", "SMILES_without_its_movable_protons,_and_with_its_donors_numbered": "[O-:1]P([O-:2])([O-:3])=[O:4]"}, "about": "An equilibrium in water at 25 °C and infinite dilution, of the sort that decides what wet etches, cleans and polishes dissolve and keep in solution. A complex here has one central atom, and is given in its lowest form found, with whatever number of bound waters that has. Ions and ligands are crossed to fill series, so many of these species would really precipitate, polymerise or react further, or form too slowly to be seen, and none of that is considered.", "series": ["Exchange of hydroxide, oxide or water for H₃PO₄, to give M(VI) with 1 × phosphate, at a net charge of 0", "Exchange of hydroxide, oxide or water for L, with a charge of 0, to give Mo(VI) with 1 × L, at a net charge of 0", "Exchange of hydroxide, oxide or water for H₃PO₄, to give Mo(VI) with n × phosphate, at a net charge of 0", "Exchange of hydroxide, oxide or water for H₃PO₄, to give Mo(VI) with 1 × phosphate, at a net charge of q"], "method": {"solvent": "There are two models of the water, both inside a continuum. The fuller one gives each solute 12 explicit outer waters, beyond any that are bound to its centre. The other has no outer waters. The continuum has no hydrogen bonds, and hydrates small or highly charged ions too weakly, so without outer waters a reaction that neutralises charge is often too favourable by many powers of ten.", "structures": "The learned potential OrbMol-v2, with a cheap continuum and corrections from DFT, searched the number of bound waters, the donors, the protons' places, the shape and the conformation. The lowest forms were then relaxed in B3LYP-D4 by PySCF, in C-PCM water with SMD's radii, with def2-SVP on H to F, def2-TZVP on heavier atoms (less the main groups' f functions), and diffuse functions on N, chalcogens and halogens. They were ranked by their free energy in ωB97M-V, the main method, less 8 kJ/mol for each bound water, which is our estimate of its gain from outer waters. The lowest was given outer waters, as were any close second and any likely form with one or two more bound waters, which may last only among outer ones. The lowest of those was then taken, by that method and the potential's vibrations, or by DFT's own where those were in doubt. It's used in every method. The model with no outer waters uses the form from which that cluster was begun, which needn't be its own lowest. Except under its clusters, a species is described below as it is with no outer waters.", "outer_waters": "The learned potential searched about 250 arrangements of the outer waters on that form, and B3LYP-D4 relaxed the whole of the likeliest cluster in which the solute keeps its protons and ligands. Its vibrations are from one-sided differences of DFT's forces, less the potential's estimate of their anharmonic error. A solute X has the chemical potential of X(H₂O)₁₂, less that of (H₂O)₁₂ at a twelfth of the liquid's concentration. One minimum so stands for the liquid's many arrangements. Bound waters may come off as it relaxes, which leaves more than 12 outer ones, and those further ones are subtracted at water's own chemical potential. The solute's conformation isn't searched again among the waters, so it may keep an inner hydrogen bond that they would really open. A free ligand, or an ion with only water's ligands, usually has the mean of two or three independent searches. Any CCSD(T) value with outer waters is ωB97M-V's, plus what CCSD(T) changes in the reaction without them, in which each proton is for this counted as H₃O⁺ less H₂O. There is none if a species has another form among the waters.", "free_energies": "All methods share the terms for nuclear motion: a rigid rotor with B3LYP-D4's unscaled harmonic vibrations, from differences of its forces, with Grimme's free-rotor entropy for modes under about 100 cm⁻¹. Small imaginary wavenumbers, which waters' nearly free turns often give, count as real. The terms include the spin's multiplicity and the symmetry number, which for a complex and its clusters is that of its donors on the nearest ideal polyhedron, halved if it's chiral and its ligand isn't. A linear complex has the whole molecule's, if that is larger. Other forms, conformers and orbital degeneracy aren't counted. Solutes are at 1 mol/L, and water is the pure liquid.", "stand_ins": "So it searched again, with a closed-shell element standing in for the centre, for the outer waters of [MoO₂(OH)₂(H₂O)], and for the outer waters of [MoO₂(H₂PO₄)(OH)(H₂O)₂]. DFT relaxed both results with the real element, and the second was taken if it was clearly lower or a new form.", "energies": "Final energies are single points by PySCF, in the def2-TZVPD basis with density fitting, in SMD's continuum of water at 25 °C, with SMD18's radii for Br and I and at least 2 Å for each metal. Elements past Kr have def2's scalar-relativistic core potentials, and there is no other relativity, no spin–orbit coupling and no counterpoise correction. The second continuum is C-PCM, with 1.2 times the van der Waals radii (1.32 Å for H, and at least 2.4 Å for metals) and no surface tensions. The values in a vacuum are on the same structures. There most ions with two or more negative charges don't bind their last electrons, which only the basis holds in. CCSD(T) is a composite estimate of its basis limit in a vacuum, with ωB97M-V's solvation energy added: Hartree–Fock in quadruple zeta, MP2's correlation extrapolated from triple and quadruple zeta (both by PySCF), and Psi4's DLPNO-CCSD(T) less its local MP2 in triple zeta, with its normal cut-offs, but for a tight one on pairs and looser ones on triples. The bases are jun-cc-pV(n+d)Z for H, B to F and Al to Cl, cc-pwCVnZ for the d block, and aug-cc-pwCVnZ less its highest diffuse shell for the heavier p block, with core potentials from Cu on. The d block's outer cores and the heavier p block's d shells are correlated, and other cores are frozen. On 14 small reactions of ours, the local approximation was 0.014 eV (0.6% of their mean size) from canonical CCSD(T) on average, and at most 0.04 eV (3%), and bound every complex a little too weakly. The local approximation can err more for a metal's oxo ions than for other species. On seven such reactions it was within 0.04 eV of canonical CCSD(T) for four, and off by 1.0, 2.2 and 2.3 powers of ten for the rest, the last being for HMnO₄'s pKa with no outer waters, which it puts at −2.0 against the canonical −4.3 (about 50% off).", "water": "With outer waters, a water molecule's chemical potential is the step from (H₂O)₁₂ to (H₂O)₁₃, by the means of about 16 searches of each. Without them, it's that of one molecule in the continuum, at 55.34 mol/L.", "properties": "Charges, spins and Wiberg's bond orders are of ωB97M-V's orbitals in SMD, in intrinsic atomic orbitals that are built on the free atoms' Hartree–Fock orbitals. The frontier levels are that calculation's too, where the lowest empty one is often a diffuse state, and the dipole is about the centre of mass.", "tests": "Of 464 species that were searched again with twice the starts, 13 came out over 14 kJ/mol lower with outer waters, which is 2.5 powers of ten in a constant, and 13 as much higher. The largest fall was 25 kJ/mol. Of 925 searches of outer waters on ions that had several, 1 ended over 25 kJ/mol above their middle one, or the lower of two. Such a stray is left out, but wouldn't be noticed in a complex with a ligand, which nearly always has only one. In 189 reactions with no outer waters, ωB97M-V/def2-QZVPPD was 2.9 kJ/mol from the main method on average (4.2% of their free energies' mean size). In 189 reactions with no outer waters, ωB97M-V by Psi4 was 0.9 kJ/mol from the main method on average (1.3% of their free energies' mean size).", "runs": "The runs below include those on rival forms, whose warnings needn't apply to the forms that are used."}, "results": [{"model": "with 12 outer waters", "equation": "[MoO₂(OH)₂(H₂O)] + H₃PO₄ ⇌ [MoO₂(H₂PO₄)(OH)(H₂O)₂]", "known_error": "We found too few measured constants of this sort to check it. As a rough guide, this is the check of our binding constants. Against 553 binding constants that were measured, or follow from measured constants, ωB97M-V's values with 12 outer waters were 2.5 powers of ten off on average (50% of their mean size), with a mean error of +1.8.", "scatter": "Independent searches of one solute's outer waters scatter by about 6 kJ/mol, which here is a standard deviation of about 1.4 in the value.", "log₁₀ K of exchange": {"ωB97M-V": 2.9, "PBE0-D3(BJ)": 0.1, "r²SCAN-D4": 0.9}}, {"model": "with no outer waters", "equation": "[MoO₂(OH)₂(H₂O)] + H₃PO₄ ⇌ [MoO₂(H₂PO₄)(OH)(H₂O)₂]", "known_error": "We found too few measured constants of this sort to check it. As a rough guide, this is the check of our binding constants. Against 553 binding constants that were measured, or follow from measured constants, ωB97M-V's values with no outer waters were 9.3 powers of ten off on average (185% of their mean size), with a mean error of +9.3.", "log₁₀ K of exchange": {"ωB97M-V": 1.3, "PBE0-D3(BJ)": 0.7, "r²SCAN-D4": 1.3, "LC-ωPBE-D3(BJ)": 1.6}, "in_another_continuum": {"ωB97M-V in C-PCM": 1.7}}], "free_energy's_parts_kJ_per_mol": {"ωB97M-V energy in a vacuum": -79.1, "ωB97M-V SMD solvation": 12.9, "B3LYP-D4 nuclear motion, with spin and symmetry": 58.8, "total with no outer waters": -7.4, "ωB97M-V change to the model with outer waters": -9.0, "total with 12 outer waters": -16.4}, "species": [{"species": "[MoO₂(OH)₂(H₂O)]", "spin": "singlet", "coordination_number": 5, "shape": "distorted trigonal bipyramidal", "opposite_each_other": ["H₂O and O"], "bonds_to_the_centre": [{"donor": "O", "B3LYP-D4_lengths_Å": [1.7, 1.703], "ωB97M-V_bond_orders": [1.75, 1.68]}, {"donor": "OH", "B3LYP-D4_lengths_Å": [1.896, 1.897], "ωB97M-V_bond_orders": [0.8, 0.8]}, {"donor": "H₂O", "B3LYP-D4_lengths_Å": [2.483], "ωB97M-V_bond_orders": [0.14]}], "ωB97M-V_charges_e": {"Mo": 1.93, "O, on average": -0.63, "OH, on average": -0.39, "H₂O": 0.1}, "most_positive_proton": {"on": "O", "ωB97M-V_charge_e": 0.43, "B3LYP-D4_bond_length_Å": 0.971}, "ωB97M-V_levels_eV": {"highest filled": -11.196, "lowest empty": 0.038}, "ωB97M-V_dipole_D": 10.47, "ωB97M-V_SMD_solvation_energy_kJ_per_mol": -120.3, "CCSD_T1_diagnostic": 0.0241, "B3LYP-D4_zero_point_energy_kJ_per_mol": 149.5, "symmetry_number": 1, "searched": {"relaxations by the learned potential": 264, "constitutions ranked by DFT": 19, "forms that DFT began to relax": 7}, "other_forms": [{"form": "[MoO₂(OH)₂]", "spin": "singlet", "shape": "tetrahedral", "donors": {"O": 2, "OH": 2}, "free_energy_above_it_with_no_outer_waters_kJ_per_mol": {"ωB97M-V": -6.1, "PBE0-D3(BJ)": -9.2, "r²SCAN-D4": -2.3, "LC-ωPBE-D3(BJ)": -9.4}}, {"form": "[MoO₂(OH)₂(H₂O)₂]", "spin": "singlet", "shape": "octahedral", "donors": {"O": 2, "OH": 2, "H₂O": 2}, "free_energy_above_it_with_no_outer_waters_kJ_per_mol": {"ωB97M-V": 10.7, "PBE0-D3(BJ)": 14.3, "r²SCAN-D4": 7.0, "LC-ωPBE-D3(BJ)": 12.9}}], "forms_compared_with_outer_waters": {"about": "Each is from its own search, and as DFT left it. Their free energies are by ωB97M-V and the learned potential's vibrations, and are unsure by about 10 kJ/mol. ", "forms": [{"form": "[MoO₂(OH)₂(H₂O)]", "spin": "singlet", "shape": "trigonal bipyramidal", "donors": {"O": 2, "OH": 2, "H₂O": 1}, "free_energy_kJ_per_mol": 0}, {"form": "[MoO₂(OH)₂(H₂O)₂]", "spin": "singlet", "shape": "octahedral", "donors": {"O": 2, "OH": 2, "H₂O": 2}, "free_energy_kJ_per_mol": 9}]}, "its_clusters_with_outer_waters": [{"hydrogen_bonds_given_to_the_outer_waters": 4, "hydrogen_bonds_taken_from_them": 5, "ωB97M-V_charge_on_them_e": 0.09, "B3LYP-D4_bonds_to_the_centre_Å": {"O": [1.704, 1.709], "OH": [1.871, 1.904], "H₂O": [2.471]}, "ωB97M-V_chemical_potential_less_that_with_no_outer_waters_kJ_per_mol": 11.8}, {"hydrogen_bonds_given_to_the_outer_waters": 4, "hydrogen_bonds_taken_from_them": 5, "ωB97M-V_charge_on_them_e": 0.13, "B3LYP-D4_bonds_to_the_centre_Å": {"O": [1.706, 1.715], "OH": [1.875, 1.879], "H₂O": [2.465]}, "ωB97M-V_chemical_potential_less_that_with_no_outer_waters_kJ_per_mol": 10.9}]}, {"species": "H₃PO₄", "spin": "singlet", "the_ligands'_movable_protons_are_on": {"phosphoryl O": 3}, "most_positive_proton": {"on": "O", "ωB97M-V_charge_e": 0.447, "B3LYP-D4_bond_length_Å": 0.974}, "ωB97M-V_most_negative_donor's_charge_e": -1.07, "ωB97M-V_levels_eV": {"highest filled": -11.411, "lowest empty": 0.732}, "ωB97M-V_dipole_D": 5.22, "ωB97M-V_SMD_solvation_energy_kJ_per_mol": -77.8, "CCSD_T1_diagnostic": 0.0125, "B3LYP-D4_zero_point_energy_kJ_per_mol": 125.3, "symmetry_number": 1, "searched": {"relaxations by the learned potential": 176, "constitutions ranked by DFT": 1, "forms that DFT began to relax": 5}, "its_clusters_with_outer_waters": [{"hydrogen_bonds_given_to_the_outer_waters": 3, "hydrogen_bonds_taken_from_them": 3, "ωB97M-V_charge_on_them_e": 0.23, "ωB97M-V_chemical_potential_less_that_with_no_outer_waters_kJ_per_mol": -22.8}, {"hydrogen_bonds_given_to_the_outer_waters": 3, "hydrogen_bonds_taken_from_them": 5, "ωB97M-V_charge_on_them_e": 0.2, "ωB97M-V_chemical_potential_less_that_with_no_outer_waters_kJ_per_mol": -31.6}, {"hydrogen_bonds_given_to_the_outer_waters": 3, "hydrogen_bonds_taken_from_them": 4, "ωB97M-V_charge_on_them_e": 0.23, "ωB97M-V_chemical_potential_less_that_with_no_outer_waters_kJ_per_mol": -32.0}]}, {"species": "[MoO₂(H₂PO₄)(OH)(H₂O)₂]", "spin": "singlet", "coordination_number": 6, "shape": "distorted octahedral", "opposite_each_other": ["H₂O and O", "H₂O and O", "OH and phosphoryl O of H₂PO₄"], "bonds_to_the_centre": [{"donor": "phosphoryl O of H₂PO₄", "B3LYP-D4_lengths_Å": [2.023], "ωB97M-V_bond_orders": [0.47]}, {"donor": "O", "B3LYP-D4_lengths_Å": [1.697, 1.699], "ωB97M-V_bond_orders": [1.78, 1.76]}, {"donor": "OH", "B3LYP-D4_lengths_Å": [1.902], "ωB97M-V_bond_orders": [0.81]}, {"donor": "H₂O", "B3LYP-D4_lengths_Å": [2.346, 2.358], "ωB97M-V_bond_orders": [0.19, 0.19]}], "ωB97M-V_charges_e": {"Mo": 1.89, "H₂PO₄": -0.56, "O, on average": -0.58, "H₂O, on average": 0.1, "OH": -0.37}, "the_ligands'_movable_protons_are_on": {"phosphoryl O": 2}, "most_positive_proton": {"on": "O", "ωB97M-V_charge_e": 0.448, "B3LYP-D4_bond_length_Å": 0.973}, "ωB97M-V_levels_eV": {"highest filled": -11.225, "lowest empty": -0.128}, "ωB97M-V_dipole_D": 16.55, "ωB97M-V_SMD_solvation_energy_kJ_per_mol": -185.2, "CCSD_T1_diagnostic": 0.0206, "B3LYP-D4_zero_point_energy_kJ_per_mol": 285.3, "symmetry_number": 1, "searched": {"relaxations by the learned potential": 660, "constitutions ranked by DFT": 67, "forms that DFT began to relax": 18}, "other_forms": [{"form": "[MoO₂(H₂PO₄)(OH)(H₂O)]", "spin": "singlet", "shape": "trigonal bipyramidal", "donors": {"phosphoryl O of H₂PO₄": 1, "O": 2, "OH": 1, "H₂O": 1}, "the_ligands'_movable_protons_are_on": {"phosphoryl O": 2}, "free_energy_above_it_with_no_outer_waters_kJ_per_mol": {"ωB97M-V": 2.1, "PBE0-D3(BJ)": -2.7, "r²SCAN-D4": 4.3, "LC-ωPBE-D3(BJ)": -1.0}}, {"form": "[MoO₂(H₂PO₄)(OH)(H₂O)]", "spin": "singlet", "shape": "octahedral", "donors": {"phosphoryl O of H₂PO₄": 2, "O": 2, "OH": 1, "H₂O": 1}, "the_ligands'_movable_protons_are_on": {"phosphoryl O": 2}, "free_energy_above_it_with_no_outer_waters_kJ_per_mol": {"ωB97M-V": 2.3, "PBE0-D3(BJ)": 3.1, "r²SCAN-D4": 4.6, "LC-ωPBE-D3(BJ)": 1.2}}], "B3LYP-D4_harmonic_wavenumbers_cm⁻¹": "32 90 119 136 156 168 173 198 200 209 234 243 260 266 285 287 298 305 329 367 375 396 469 482 510 518 581 619 730 751 768 832 861 928 979 993 1018 1073 1242 1588 1600 3598 3607 3741 3751 3756 3789 3796", "B3LYP-D4_atoms_Å": "Mo 0.000 0.000 0.000; O 0.914 -1.800 -0.138; P 1.443 -2.926 -1.024; O 2.150 -4.040 -0.365; O 2.346 -2.140 -2.087; O 0.137 -3.393 -1.821; O -0.745 -0.277 1.500; O -1.614 -1.338 -1.053; O -1.172 1.346 -0.657; O 0.669 0.094 -2.259; O 1.411 0.878 0.353; H 2.841 -2.694 -2.717; H 0.189 -4.259 -2.262; H -1.265 -2.147 -1.479; H -2.127 -0.872 -1.732; H -0.869 1.884 -1.408; H 1.395 -0.528 -2.471; H -0.041 -0.114 -2.888", "its_clusters_with_outer_waters": [{"hydrogen_bonds_given_to_the_outer_waters": 5, "hydrogen_bonds_taken_from_them": 6, "ωB97M-V_charge_on_them_e": 0.27, "B3LYP-D4_bonds_to_the_centre_Å": {"phosphoryl O of H₂PO₄": [2.025], "O": [1.702, 1.704], "OH": [1.885], "H₂O": [2.328, 2.345]}, "ωB97M-V_chemical_potential_less_that_with_no_outer_waters_kJ_per_mol": -26.4}], "the_first_cluster's_B3LYP-D4_atoms_Å": "Mo 0.000 0.000 0.000; O 0.974 -1.725 -0.421; P 1.525 -2.630 -1.531; O 2.089 -3.916 -1.029; O 2.543 -1.733 -2.325; O 0.334 -2.881 -2.558; O -0.823 -0.570 1.377; O -1.495 -1.239 -1.314; O -1.145 1.427 -0.454; O 0.824 0.489 -2.122; O 1.371 0.800 0.619; H 2.966 -2.201 -3.160; H 0.048 -3.856 -2.724; H -1.033 -1.802 -1.971; H -2.213 -0.757 -1.805; H -0.955 2.114 -1.167; H 1.503 -0.133 -2.453; H 0.130 0.593 -2.839; O -3.868 1.538 -0.370; H -4.125 2.471 -0.428; H -2.885 1.548 -0.267; O -1.020 0.786 -4.014; H -0.802 -0.036 -4.511; H -1.891 0.604 -3.598; O -2.045 -3.534 0.300; H -1.929 -2.716 -0.229; H -2.928 -3.856 0.066; O -0.220 -1.658 -5.035; H -0.006 -2.073 -4.171; H -0.953 -2.184 -5.390; O -0.777 3.247 -2.335; H 0.200 3.371 -2.282; H -0.900 2.694 -3.127; O -3.371 0.158 -2.642; H -3.723 0.714 -1.899; H -4.128 -0.315 -3.019; O -0.145 -5.508 -0.253; H 0.701 -5.021 -0.353; H -0.802 -4.808 -0.024; O -0.338 -5.316 -2.933; H -1.237 -5.428 -3.280; H -0.378 -5.572 -1.971; O 2.625 -5.427 -3.333; H 1.696 -5.592 -3.571; H 2.545 -5.012 -2.445; O 1.957 3.048 -2.000; H 2.505 3.199 -2.785; H 1.716 2.096 -2.035; O 3.525 -2.968 -4.304; H 3.224 -3.888 -4.108; H 3.037 -2.687 -5.121; O 2.118 -2.046 -6.445; H 1.968 -2.706 -7.139; H 1.237 -1.913 -6.018"}], "run_times": ["a search by a learned potential (OrbMol-v2, with a cheap continuum), with single points by B3LYP-D4 in C-PCM water in PySCF, 3 runs (3 to 13 atoms): 18 to 114 s each on 8 vCPUs (AMD EPYC).", "relaxation of the likeliest forms by B3LYP-D4 in C-PCM water, in PySCF, 5 runs (13 to 18 atoms): 57 to 654 s each on 8 vCPUs (AMD EPYC, Intel Xeon).", "a search by a learned potential (OrbMol-v2, with a cheap continuum), with single points and forces by B3LYP-D4 in C-PCM water in PySCF (16 atoms): 176 s on 8 vCPUs (AMD EPYC).", "relaxation of the likeliest forms by B3LYP-D4 in C-PCM water, in PySCF, 2 runs (3 to 8 atoms): 17 to 136 s each on 4 vCPUs (AMD EPYC).", "vibrations by B3LYP-D4 in C-PCM water, in PySCF, 4 runs (3 to 10 atoms): 5 to 217 s each on 4 vCPUs (AMD EPYC).", "def2-TZVPD single points in PySCF, in four functionals in SMD water, and in ωB97M-V also in C-PCM and a vacuum, 20 runs (3 to 18 atoms): 11 to 946 s each on 4 vCPUs (AMD EPYC, Intel Xeon).", "vibrations by B3LYP-D4 in C-PCM water, in PySCF, 4 runs (13 to 18 atoms): 215 to 463 s each on 16 vCPUs (AMD EPYC, Intel Xeon).", "a search for forms with more bound waters by a learned potential (OrbMol-v2, with a cheap continuum), with single points by B3LYP-D4 in C-PCM water in PySCF, 2 runs (16 to 21 atoms): 39 to 66 s each on 8 vCPUs (AMD EPYC).", "a search of outer waters by a learned potential (OrbMol-v2, with a cheap continuum), 8 runs (44 to 54 atoms): 655 to 981 s each on 32 vCPUs (AMD EPYC, Intel Xeon).", "relaxation with outer waters by B3LYP-D4 in C-PCM water, in PySCF, 13 runs (44 to 54 atoms): 554 to 1,346 s each on 16 vCPUs (AMD EPYC, Intel Xeon).", "a search of outer waters by a learned potential (OrbMol-v2, with a cheap continuum), with a closed-shell stand-in for the centre, 5 runs (46 to 54 atoms): 725 to 1,124 s each on 32 vCPUs (AMD EPYC, Intel Xeon).", "def2-TZVPD single points in PySCF, in three functionals in SMD water, 7 runs (44 to 49 atoms): 518 to 1,210 s each on 16 vCPUs (AMD EPYC, Intel Xeon).", "vibrations with outer waters by B3LYP-D4 in C-PCM water, in PySCF, 10 runs (44 to 54 atoms): 984 to 2,272 s each on 32 vCPUs (AMD EPYC, Intel Xeon).", "a search by a learned potential (OrbMol-v2, with a cheap continuum), with single points by B3LYP-D4 in C-PCM water in PySCF (21 atoms): 340 s on 16 vCPUs (Intel Xeon).", "a search by a learned potential (OrbMol-v2, with a cheap continuum), with single points and forces by B3LYP-D4 in C-PCM water in PySCF, 2 runs (21 atoms): 286 to 550 s each on 16 vCPUs (Intel Xeon).", "def2-TZVPD single points in PySCF, in three functionals in SMD water (54 atoms): 913 s on 32 vCPUs (AMD EPYC)."]}